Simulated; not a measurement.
{"formula": "LaCuSe2", "space_group": "P3m1", "property": "orbital make-up of the electronic states", "method": {"name": "r²SCAN+rVV10, with Löwdin's projections of the states", "program": "our DFT code", "known_error": "In our tests on 61 crystals, our DFT code and VASP agreed within 0.05 eV on a centre and 1 point on a share nine times in ten, but another choice of orbitals often changes a share by 10 to 60% of itself, and typically moves a centre by 0.1 eV, or by 0.3 for an early metal's d and 0.7 for a metal's p."}, "notes": ["Our DFT code projects the states on free atoms' orbitals, made orthogonal by Löwdin's method, and our own script averages over energy, so counts and shares are approximate.", "A shell's centre is the mean energy of the middle 80% of its filled states, over all its element's atoms, and its marks are the means around their 10% and 90% points. Its count includes its share of the bonds, so a formally empty shell has one too.", "Energies are from the valence-band top, and states are counted down to −12 eV, or −17 for La 5d and Se 4p. A shell may have gaps between its marks, so its centre is a mean and needn't be a level. Weight in a distant band can pull a mark far out, and the centre too.", "The shares of the highest filled and the lowest empty state are means over any states that are degenerate with them. Those within 0.3 eV can differ, since a flatter band nearby can outweigh that state.", "The rest of the states lies in shells that aren't named, such as most elements' outer s, or in no orbital, as between the atoms. Most metals' empty p shells aren't projected on, so their neighbours' counts and shares take in part of that weight.", "The d shell of La is wide enough to take in part of the neighbours' states, so its weight in the filled states can be too high.", "The f shell of La is empty in the free atom, so its count is mixed in from other states, and its weight in the filled states depends much on the projection.", "r²SCAN puts the empty f levels of La too low, so their share of the lowest empty states can be too high.", "These states are calculated without spin–orbit coupling, which would split Se 4p.", "The remaining notes are on the crystal's structure and ground state.", "r²SCAN+rVV10 puts Cu's and Ag's filled d levels too high, so such a compound's gap is typically 0.6 to 1.1 eV too narrow, and can close."], "values": {"filled_shells": {"La 5d": {"electrons_per_atom": 1.9, "centre_eV": null, "lower_mark_eV": null, "upper_mark_eV": -0.9}, "La 4f": {"electrons_per_atom": 0.2, "centre_eV": -1.47, "lower_mark_eV": -3.7, "upper_mark_eV": -0.4}, "Cu 3d": {"electrons_per_atom": 9.8, "centre_eV": -1.81, "lower_mark_eV": -3.3, "upper_mark_eV": -0.7}, "Se 4p": {"electrons_per_atom": 4.7, "centre_eV": -2.64, "lower_mark_eV": -4.5, "upper_mark_eV": -0.7}}, "shares_within_0.3_eV_of_the_valence_band_top_percent": {"Se 4p": 48, "Cu 3d": 40, "La 4f": 6, "La 5d": 4, "the rest": 3}, "shares_within_0.3_eV_of_the_conduction_band_bottom_percent": {"La 5d": 60, "Se 4p": 14, "Cu 3d": 7, "La 4f": 6, "the rest": 13}, "shares_of_the_highest_filled_state_percent": {"Se 4p": 49, "Cu 3d": 42, "La 4f": 7, "the rest": 1}, "shares_of_the_lowest_empty_state_percent": {"La 5d": 72, "Se 4p": 12, "Cu 3d": 5, "La 4f": 2, "the rest": 9}}, "structure": {"cell": {"a": 4.229, "c": 6.501}, "sites": [["La", "1a", 0, 0, 0], ["Cu", "1b", "1/3", "2/3", 0.3803], ["Se", "1b", "1/3", "2/3", 0.7518], ["Se", "1c", "2/3", "1/3", 0.2847]], "relaxed_in": "r²SCAN+rVV10", "starting_structure": "a calculated one from the Alexandria database"}, "ground_state": {"method": "r²SCAN+rVV10", "program": "our DFT code", "energy_above_hull_meV_per_atom": 113, "magnetic_order": "none"}, "notes_on_the_results": {"notes": ["Part of La 5d lies far down, among the s bands, which pull its lower mark down to −11.0 eV, and can pull its centre too, which comes out at −3.19 eV, so neither is given as a value.", "The remaining notes are on the crystal's structure and ground state.", "The crystal lies 113 meV per atom above another structure of this formula, a measured one (COD 1532579) in space group P2_1/c."]}, "run_times": {"this_property": ["Our DFT code, r²SCAN+rVV10 single point with density of states (4 atoms, 196 k-points, 2,025-point k-mesh for the density of states): 45 s on 4 vCPUs (Intel Xeon)."]}}